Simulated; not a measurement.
{"formula": "Ti2VPtC", "space_group": "P4/mmm", "property": "magnetic moments under pressure", "method": {"name": "r²SCAN, from cells of slightly less and more volume with the shape and atoms relaxed, at 0 K", "program": "dft", "known_error": "In our tests of r²SCAN on three strongly magnetic metals, the net moment's fall with pressure was within 12% of the measured one in two of them, but three times too small in YFe₂, and in 29 crystals whose d ln m/d ln V was 1 or more, another meta-GGA found no magnetic order in half, and typically differed by a factor of two in the rest."}, "notes": ["The values leave out spin–orbit coupling.", "The remaining notes are on the crystal's structure and ground state.", "r²SCAN can give a metal moments that are too large, or that the real one lacks, and can choose the wrong order."], "structure": {"cell": {"a": 4.163, "c": 3.925}, "sites": [["Ti", "2e", 0, 0.5, 0.5], ["V", "1a", 0, 0, 0], ["Pt", "1c", 0.5, 0.5, 0], ["C", "1b", 0, 0, 0.5]], "relaxed_in": "r²SCAN", "starting_structure": "a calculated one from the Alexandria database"}, "values": {"log_moment_slope_with_log_volume": 1.91, "hydrostatic_bulk_modulus_GPa": 202}, "ground_state": {"method": "r²SCAN", "program": "dft", "energy_above_hull_meV_per_atom": 70, "magnetic_order": "antiferromagnetic"}, "notes_on_the_results": {"notes": ["With 2% less and more volume (steps of 0.02 in ln V), and the shape and atoms relaxed, in the same magnetic order, the pressure changes by +4.21 and −3.86 GPa, which is a bulk modulus of 202 GPa. Each 1% of volume changes a by 0.34% and c by 0.32%.", "The integral of the spin density's size, which is 0.39 μB per atom, changes by −3.83% when squeezed and by +3.80% when stretched, so d ln m/d ln V is 1.91."]}, "run_times": {"this_property": ["r²SCAN relaxation in a fixed cell, 5 runs (10 atoms, 9×9×9 k-mesh, spin-polarised, 1 step): 16 to 24 s each on 16 vCPUs (Intel Xeon), summing to 99 s."]}}